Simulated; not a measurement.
{"formula": "Rh3Sb", "space_group": "P6_3/mmc", "property": "band gap", "method": {"name": "HSE06, without phonons or spin–orbit coupling", "program": "dft", "known_error": "In our tests HSE06 closed several narrow gaps, of up to 0.3 eV, and an optical one of 0.75 eV. A zero can also be false where the real crystal has a lower symmetry."}, "caution": "The crystal's structure or ground state is in some doubt; see the notes after the results.", "values": {"band_gap_eV": 0.0, "band_gap_with_spin_orbit_eV": null}, "structure": {"cell": {"a": 5.609, "c": 4.448}, "sites": [["Rh", "6h", 0.8364, 0.6728, 0.25], ["Sb", "2c", "1/3", "2/3", 0.25]], "relaxed_in": "r²SCAN", "starting_structure": "a calculated one from the Alexandria database"}, "ground_state": {"method": "r²SCAN", "program": "dft", "energy_above_hull_meV_per_atom": 61, "band_gap_eV": 0.0, "band_gap_with_spin_orbit_eV": 0.0, "magnetic_order": "none"}, "notes_on_the_results": {"notes": ["HSE06 with spin–orbit coupling wasn't run, since so plain a metal would have no gap with it either.", "The remaining notes are on the crystal's structure and ground state.", "Another structure of this formula, one from the Materials Project in space group Pm-3m, lies 52 meV per atom below the crystal."]}, "run_times": {"this_property": ["HSE06 single point with band energies (8 atoms, 150 k-points, bands at 11 k-points): 23 s on 16 vCPUs (AMD EPYC)."]}}